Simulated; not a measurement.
{"formula": "InPO4·H2O", "space_group": "P-1", "property": "spin–orbit splittings at the band edges", "method": {"name": "r²SCAN with spin–orbit coupling", "program": "dft", "known_error": "In our tests on 11 semiconductors with no atom heavier than tellurium, r²SCAN's split-off energies were typically 5% under the measured ones (in Carrier and Wei, arXiv:cond-mat/0403409), while its gaps are usually too narrow, and its spin splittings have had only one test against measurement (Sakano et al., arXiv:1205.3005)."}, "notes": ["The bands, and so the gap, were made self-consistent with spin–orbit coupling, with no atom moved.", "The crystal has an inversion, which with time reversal keeps every level twofold, so no band's spins are split.", "Coordinates of k are in the reciprocal axes of the conventional cell.", "The remaining notes are on the crystal's structure and ground state.", "The gap in r²SCAN is typically 20 to 30% too narrow, by our tests."], "values": {"r²SCAN_gap_without_the_coupling_eV": 4.34, "r²SCAN_gap_with_the_coupling_eV": 4.35, "valence_top_at": "zone-boundary point k = (0.5, 0, −0.5)", "conduction_bottom_at": "Γ", "valence_spin_splitting_meV": 0, "valence_spin_splitting_coefficient_α_eV_Å": 0, "conduction_spin_splitting_meV": 0, "conduction_spin_splitting_coefficient_α_eV_Å": 0}, "structure": {"cell": {"a": 5.453, "b": 5.531, "c": 6.563, "alpha": 97.44, "beta": 94.6, "gamma": 107.34}, "sites": [["In", "2i", 0.1404, 0.232, 0.2204], ["H", "2i", 0.4072, 0.8532, 0.2537], ["H", "2i", 0.4161, 0.8735, 0.7868], ["P", "2i", 0.2316, 0.3762, 0.7447], ["O", "2i", 0.0839, 0.271, 0.5307], ["O", "2i", 0.1392, 0.1604, 0.8816], ["O", "2i", 0.1714, 0.618, 0.8413], ["O", "2i", 0.4232, 0.0365, 0.2651], ["O", "2i", 0.4733, 0.5645, 0.2507]], "relaxed_in": "r²SCAN", "starting_structure": "a measured one from the Crystallography Open Database"}, "ground_state": {"method": "r²SCAN", "program": "dft", "energy_above_hull_meV_per_atom": 0, "magnetic_order": "none"}, "notes_on_the_results": {"notes": ["Without the coupling, neither edge is a threefold level that lies clear of the other bands, so no split-off energy is given."]}, "run_times": {"this_property": ["r²SCAN+SOC single point with band energies (18 atoms, 60 k-points, with a search for the band edges over many further k-points): 14 s on 16 vCPUs (AMD EPYC)."]}}